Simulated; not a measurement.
{"material": "amorphous Nb₀.₇Hf₀.₃O₂.₃₅ on 4H-SiC", "family": "amorphous insulators on GaN and silicon carbide", "design": {"channel": "4H-SiC", "host": "Nb", "guest": "Hf", "share": 0.3, "nitrogen": 0}, "what": "one cell of amorphous Nb₀.₇Hf₀.₃O₂.₃₅", "formula": "Hf9Nb20O68", "method": "Quenched from the melt with the learned potential PET-MAD, which also gave the vibrations, and relaxed with its cell in r²SCAN (our DFT code). The gap with vibrations is from one snapshot, so its difference from the gap at rest is noisy. A gap is at Γ. It passes over one filled level for every 20 anions, and up to as many empty ones that are spread over fewer than ten atoms. Our DFT code is version 0.2.0, and VASP is version 6.6.1, in our patched build r10. PET-MAD gives forces in two ways, as the gradient of its energy and by a quicker direct prediction, which needn't agree with it. This cell was quenched with the gradient, and the glasses in the method's own check against measurements with the direct forces. The optical permittivity is from r²SCAN in VASP.", "check_against_measurements": {"summary": "Barriers for holes were compared with 18 photoemission values from three groups, mostly of simple oxides on GaN. A change of insulator within one group's values was 0.63 eV off, against 1.03 eV for predicting no change, but among the metal oxides alone it was hardly better than predicting no change. Barriers for electrons failed the same check (1.6 eV off, no better than no change), and oxynitrides, the interface's own dipole and the other properties are unchecked.", "properties": {"barrier for holes": {"bar": "missed, with an error in a change of 0.63 eV, where 0.5 was allowed and predicting no change gives 1.03", "least_change_taken_as_resolved": "0.65 eV"}}, "failed": {"barrier for electrons": "an error in a change of 1.63 eV, against a bar of 0.50 and 1.60 for predicting no change"}}, "known_limit": "Against 12 measured cases on GaN and SiC, ten of this method's conduction edges were within about 0.8 eV, as often high as low. MgO's was about 3 eV too low, and that of an oxide of Al and Ti 1.5 eV too high. So a change in the barrier for electrons between insulators was no better than predicting none.", "caveats": ["By our own rule, a cell is partly crystallised if its cations' strongest Bragg peak is over half a perfect crystal's. Glassy ones have 0.15 to 0.4 of it, and some lie between.", "The hybrid's gaps of these glasses can miss those of real films by about 2 eV either way. Silica's is 9.9 eV against a measured 8.9 (Afanas'ev and Stesmans, 2000), and MgO's barriers on GaN are 2.3 eV for holes and 0.1 for electrons, against a measured 1.2 and 2.8 (Supardan and colleagues, 2019)."], "quench_ps": 13.8, "partly_crystallised": false, "density_g_cm3": 5.036, "optical_permittivity_zz": 4.04, "gap_ev": {"r2scan": 3.65, "hse06": 4.68, "dielectric_dependent_pbe0": 5.424, "dielectric_dependent_pbe0_with_vibrations": 5.105}, "cations": {"Hf": {"anions_around": 5.667, "median_bond_angstrom": 2.076}, "Nb": {"anions_around": 5.4, "median_bond_angstrom": 1.941}}, "largest_force_left_ev_angstrom": 0.047, "structure_from_learned_potential": {"lattice_angstrom": [[11.522, 0.0, 0.0], [0.0, 11.522, 0.0], [0.0, 0.0, 11.522]], "sites_fractional": [["O", 0.266, 0.4233, 0.1969], ["O", 0.7125, 0.8825, 0.1591], ["O", 0.9397, 0.9754, 0.1333], ["O", 0.8777, 0.5108, 0.3691], ["Hf", 0.1094, 0.6389, 0.683], ["O", 0.9248, 0.2964, 0.5202], ["O", 0.3403, 0.4048, 0.6809], ["Hf", 0.4052, 0.9591, 0.5551], ["Nb", 0.9245, 0.5859, 0.2237], ["O", 0.7194, 0.8325, 0.7185], ["O", 0.2575, 0.2323, 0.8168], ["Hf", 0.5728, 0.3038, 0.9629], ["O", 0.0283, 0.1579, 0.6692], ["O", 0.4064, 0.8168, 0.4496], ["O", 0.6038, 0.4517, 0.0732], ["Hf", 0.6995, 0.487, 0.3821], ["O", 0.5714, 0.9019, 0.9413], ["O", 0.5123, 0.7319, 0.8186], ["Nb", 0.4359, 0.2581, 0.6681], ["O", 0.0905, 0.62, 0.8596], ["O", 0.5227, 0.2616, 0.806], ["O", 0.0863, 0.4515, 0.6577], ["Nb", 0.2313, 0.1016, 0.9099], ["O", 0.5716, 0.506, 0.7181], ["Nb", 0.6717, 0.7716, 0.8634], ["Nb", 0.3165, 0.4615, 0.0411], ["O", 0.1771, 0.4104, 0.9777], ["O", 0.2158, 0.2502, 0.5466], ["Hf", 0.7489, 0.5347, 0.0016], ["O", 0.6453, 0.0811, 0.252], ["O", 0.5546, 0.7402, 0.2699], ["O", 0.7054, 0.6681, 0.4207], ["O", 0.3806, 0.1072, 0.6477], ["Hf", 0.0254, 0.1161, 0.1761], ["Nb", 0.4081, 0.5468, 0.7254], ["Nb", 0.8669, 0.1868, 0.621], ["O", 0.4646, 0.6023, 0.547], ["O", 0.8634, 0.7643, 0.259], ["Nb", 0.1481, 0.7115, 0.9753], ["O", 0.536, 0.5297, 0.321], ["O", 0.4089, 0.3338, 0.0187], ["Nb", 0.8735, 0.8328, 0.0925], ["Nb", 0.0188, 0.3619, 0.99], ["Nb", 0.7355, 0.4582, 0.7203], ["Nb", 0.4148, 0.8651, 0.8634], ["O", 0.8767, 0.5274, 0.7001], ["O", 0.132, 0.1296, 0.3146], ["O", 0.903, 0.4635, 0.9656], ["O", 0.9064, 0.9873, 0.5976], ["O", 0.4576, 0.9735, 0.1468], ["O", 0.7531, 0.1294, 0.5021], ["O", 0.5291, 0.2849, 0.5538], ["O", 0.3708, 0.8859, 0.7139], ["O", 0.7939, 0.2988, 0.711], ["O", 0.0748, 0.8069, 0.7048], ["Nb", 0.7441, 0.1685, 0.3416], ["Hf", 0.1381, 0.2973, 0.7032], ["O", 0.8839, 0.6558, 0.0713], ["O", 0.0588, 0.6555, 0.2826], ["Nb", 0.5955, 0.002, 0.1024], ["O", 0.2893, 0.7926, 0.9342], ["O", 0.6389, 0.6801, 0.037], ["O", 0.4137, 0.5901, 0.1095], ["O", 0.8908, 0.1489, 0.2889], ["O", 0.1855, 0.9901, 0.5411], ["O", 0.3701, 0.5339, 0.8829], ["O", 0.1338, 0.0119, 0.8235], ["O", 0.0387, 0.8122, 0.0307], ["O", 0.1952, 0.6138, 0.0886], ["O", 0.7436, 0.4566, 0.5474], ["O", 0.0197, 0.6337, 0.5394], ["O", 0.7433, 0.0784, 0.713], ["O", 0.9625, 0.2471, 0.088], ["O", 0.7333, 0.6209, 0.8458], ["O", 0.5713, 0.9658, 0.5759], ["O", 0.2815, 0.6417, 0.6786], ["Nb", 0.22, 0.1229, 0.4488], ["Nb", 0.714, 0.7957, 0.3272], ["O", 0.1039, 0.4479, 0.4054], ["O", 0.2956, 0.6097, 0.3574], ["O", 0.7025, 0.4015, 0.8868], ["Nb", 0.7301, 0.9603, 0.6115], ["O", 0.3652, 0.0734, 0.4166], ["Nb", 0.4395, 0.6642, 0.4079], ["Nb", 0.5613, 0.5995, 0.1612], ["O", 0.1607, 0.121, 0.053], ["Hf", 0.9484, 0.4805, 0.5331], ["O", 0.7394, 0.9073, 0.4344], ["O", 0.7422, 0.5513, 0.2047], ["O", 0.3719, 0.0226, 0.9178], ["O", 0.7998, 0.8459, 0.949], ["Hf", 0.064, 0.9675, 0.6658], ["O", 0.7027, 0.3212, 0.3242], ["O", 0.0309, 0.2906, 0.8488], ["O", 0.6117, 0.1505, 0.027], ["Nb", 0.1674, 0.5237, 0.2875], ["O", 0.023, 0.469, 0.1703]]}, "structure_after_r2scan": {"lattice_angstrom": [[11.569, -0.402, -0.056], [-0.402, 11.613, 0.065], [-0.056, 0.065, 11.186]], "sites_fractional": [["O", 0.2486, 0.4345, 0.1923], ["O", 0.7133, 0.8876, 0.1617], ["O", 0.9426, 0.9761, 0.1547], ["O", 0.8653, 0.5302, 0.3944], ["Hf", 0.1352, 0.6554, 0.7034], ["O", 0.9748, 0.3216, 0.5584], ["O", 0.3227, 0.3958, 0.6628], ["Hf", 0.4476, 0.9577, 0.5523], ["Nb", 0.92, 0.5856, 0.2315], ["O", 0.6923, 0.8404, 0.7189], ["O", 0.2271, 0.2324, 0.8009], ["Hf", 0.556, 0.3022, 0.9462], ["O", 0.0347, 0.1352, 0.6571], ["O", 0.4701, 0.8081, 0.4653], ["O", 0.5899, 0.4499, 0.0573], ["Hf", 0.6882, 0.4867, 0.3806], ["O", 0.5771, 0.9135, 0.9482], ["O", 0.5073, 0.7305, 0.8465], ["Nb", 0.4035, 0.2462, 0.6433], ["O", 0.0854, 0.6124, 0.8746], ["O", 0.494, 0.26, 0.7874], ["O", 0.1065, 0.4751, 0.671], ["Nb", 0.2314, 0.1112, 0.9136], ["O", 0.5523, 0.5161, 0.7433], ["Nb", 0.6657, 0.7638, 0.8692], ["Nb", 0.302, 0.4424, 0.0286], ["O", 0.1495, 0.3923, 0.9749], ["O", 0.2323, 0.2362, 0.535], ["Hf", 0.7472, 0.5313, 0.9984], ["O", 0.6899, 0.0943, 0.245], ["O", 0.5497, 0.7325, 0.2456], ["O", 0.6672, 0.6666, 0.4184], ["O", 0.355, 0.0861, 0.6278], ["Hf", 0.0379, 0.1173, 0.1782], ["Nb", 0.3974, 0.5364, 0.7161], ["Nb", 0.8795, 0.2088, 0.6545], ["O", 0.4492, 0.5726, 0.5399], ["O", 0.8487, 0.7608, 0.2652], ["Nb", 0.1407, 0.7249, 0.9782], ["O", 0.5267, 0.5164, 0.3076], ["O", 0.3892, 0.3176, 0.0128], ["Nb", 0.8762, 0.8326, 0.0954], ["Nb", 0.9946, 0.343, 0.9539], ["Nb", 0.7161, 0.4654, 0.7075], ["Nb", 0.422, 0.8764, 0.8753], ["O", 0.8611, 0.5247, 0.6679], ["O", 0.1398, 0.102, 0.324], ["O", 0.89, 0.4459, 0.991], ["O", 0.9052, 0.907, 0.6123], ["O", 0.4781, 0.9853, 0.1617], ["O", 0.8134, 0.1249, 0.5099], ["O", 0.4965, 0.27, 0.5261], ["O", 0.4084, 0.8879, 0.7149], ["O", 0.7641, 0.3062, 0.6834], ["O", 0.109, 0.8133, 0.7627], ["Nb", 0.7819, 0.1797, 0.3485], ["Hf", 0.1331, 0.3051, 0.664], ["O", 0.8861, 0.6577, 0.0723], ["O", 0.0534, 0.6689, 0.2859], ["Nb", 0.6106, 0.0136, 0.1005], ["O", 0.293, 0.7961, 0.9437], ["O", 0.6485, 0.677, 0.0354], ["O", 0.4047, 0.578, 0.0879], ["O", 0.9254, 0.1974, 0.2843], ["O", 0.1588, 0.9619, 0.5449], ["O", 0.3378, 0.5143, 0.8759], ["O", 0.1161, 0.0196, 0.8511], ["O", 0.0362, 0.826, 0.0346], ["O", 0.1801, 0.6317, 0.1005], ["O", 0.6616, 0.4588, 0.5519], ["O", 0.0446, 0.6634, 0.5578], ["O", 0.8044, 0.0713, 0.7316], ["O", 0.9645, 0.2171, 0.048], ["O", 0.7384, 0.624, 0.8383], ["O", 0.6022, 0.0183, 0.5805], ["O", 0.3041, 0.6607, 0.6842], ["Nb", 0.2293, 0.0856, 0.4605], ["Nb", 0.7037, 0.7993, 0.3225], ["O", 0.1197, 0.479, 0.4136], ["O", 0.3117, 0.6356, 0.3367], ["O", 0.6959, 0.398, 0.8759], ["Nb", 0.7543, 0.9608, 0.6155], ["O", 0.3623, 0.0265, 0.4083], ["Nb", 0.4599, 0.6584, 0.4062], ["Nb", 0.5489, 0.5899, 0.1488], ["O", 0.1779, 0.1332, 0.0665], ["Hf", 0.9835, 0.5057, 0.5331], ["O", 0.733, 0.9071, 0.4371], ["O", 0.7391, 0.538, 0.2003], ["O", 0.3672, 0.0286, 0.9108], ["O", 0.8018, 0.8504, 0.95], ["Hf", 0.0564, 0.9552, 0.6854], ["O", 0.7224, 0.3208, 0.3504], ["O", 0.9799, 0.2926, 0.7957], ["O", 0.6094, 0.1614, 0.0174], ["Nb", 0.1714, 0.5496, 0.2771], ["O", 0.011, 0.4706, 0.1968]]}, "run_times": ["r²SCAN and HSE06 on the channel's crystal in our DFT code (8 atoms): 8 s on 16 vCPUs (Intel Xeon).", "melt and quench of the insulator on the channel with PET-MAD, 10 runs (274 atoms): 1,263 to 2,039 s each on 16 vCPUs (AMD EPYC).", "r²SCAN relaxation of the stack in our DFT code, 10 runs (370 atoms): 253 to 561 s each on 16 vCPUs (AMD EPYC, Intel Xeon).", "melt, quench and vibrations of the glass with PET-MAD, on its energy's gradient, 6 runs (97 atoms): 3,056 to 4,097 s each on 4 vCPUs (AMD EPYC).", "r²SCAN relaxation of the glass in our DFT code, 6 runs (97 atoms): 85 to 609 s each on 16 vCPUs (AMD EPYC).", "levels of the glass in our DFT code, once with HSE06 and twice with dielectric-dependent PBE0, 6 runs (97 atoms): 247 to 497 s each on 16 vCPUs (AMD EPYC, Intel Xeon)."]}